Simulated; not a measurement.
{"formula": "Th3As4", "space_group": "I-43d", "property": "effective masses", "method": {"name": "r²SCAN+rVV10 without spin–orbit coupling or phonons, as the bare bands' conductivity masses, averaged over each edge's carriers at 300 K", "program": "The DFT code and BoltzTraP2 26.3.1", "known_error": "We have no test on the bands of thorium, whose masses depend strongly on the functional."}, "notes": ["The distance to the next band is the least at one k-point, among the states within 0.1 eV of the edge.", "Spin–orbit coupling splits a degenerate valence top, and in our tests on nine cubic crystals made the holes' density-of-states mass 1.8 times lighter.", "In reality an actinide's 5f bands are much changed by spin–orbit coupling and by correlation, which are left out, so the figures for any edge that is made of them are only a rough guide.", "Coordinates of k are in the reciprocal axes of the conventional cell.", "The remaining notes are on the crystal's structure and ground state.", "With spin–orbit coupling a gap in r²SCAN+rVV10 is usually too narrow, so it needn't be nearer the real one than the gap without."], "caution": "The crystal's structure or ground state is in some doubt; see the notes after the results.", "structure": {"cell": {"a": 8.872}, "sites": [["Th", "12a", 0.375, 0, 0.25], ["As", "16c", 0.0782, 0.0782, 0.0782]], "relaxed_in": "r²SCAN+rVV10", "starting_structure": "a calculated one from the Materials Project"}, "values": {"electron_mass_mₑ": 0.35, "electron_density_of_states_mass_mₑ": 0.52, "effective_density_of_conduction_states_at_300_K_per_cm3": 9.5e+18, "conduction_bottom_at": "Γ", "distance_to_the_next_conduction_band_eV": 0.0, "hole_mass_mₑ": 0.74, "hole_density_of_states_mass_mₑ": 6.0, "effective_density_of_valence_states_at_300_K_per_cm3": 3.7e+20, "valence_top_at": "near k = (0.38, 0, 0)", "distance_to_the_next_valence_band_eV": 0.0}, "ground_state": {"method": "r²SCAN+rVV10", "program": "dft", "energy_above_hull_meV_per_atom": 0, "magnetic_order": "none"}, "notes_on_the_results": {"notes": ["Two bands meet at the conduction bottom.", "Two bands meet at the valence top.", "The remaining notes are on the crystal's structure and ground state.", "At its size, the gap in r²SCAN+rVV10 is typically 20 to 40% too narrow, by our tests, and can be under half the real one."]}, "run_times": {"this_property": ["r²SCAN+rVV10 single point with band energies, 2 runs (14 atoms, 4×4×4 k-mesh): 16 s (bands at 1 k-point) and 28 s (bands at 16 k-points) on 4 vCPUs (AMD EPYC).", "r²SCAN+rVV10 single point with band energies, 5 runs (14 atoms, 4×4×4 k-mesh): from 34 s (bands at 86 k-points) to 68 s (bands at 320 k-points) on 16 vCPUs (AMD EPYC), summing to 4.0 min.", "BoltzTraP2, band interpolation and Boltzmann transport (14 atoms, 9 bands, 555 irreducible k-points): 19 s on 4 vCPUs (AMD EPYC).", "Together these used 68 vCPU-minutes."]}}